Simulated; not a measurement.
{"formula": "Na5Pr4Ge4O16F", "space_group": "I-4", "property": "dielectric response", "method": {"name": "r²SCAN perturbation theory, at 0 K", "program": "our DFT code", "known_error": "In our tests against measurements, in r²SCAN, electronic permittivities of main-group and closed-shell compounds were typically 4% too high (65 crystals), and static ones under 20 were 4% off (85, mostly measured at room temperature); in oxides with 4f in the core, three electronic ones were within 7% and four static ones under 30 were 1 to 22% off."}, "notes": ["The indices and the reflectance, at normal incidence, hold well below the gap and above the vibrations, and the polarisability is by Clausius and Mossotti's relation. A single permittivity is a mean over directions, and the single index and the reflectance follow from the mean electronic permittivity. The principal indices are listed lowest first, and the birefringence is their spread.", "Tensors have x along a and y in the plane of a and b, and a Born tensor is that of the atom at its site's listed position, with a row for each direction of the field. An element's sites are numbered in the structure's order.", "The listed frequencies are harmonic, at Γ and transverse, with each degenerate set given once. Stability away from Γ wasn't calculated.", "The static permittivity is for a cell that keeps its shape, so it leaves out any part from a piezoelectric strain.", "The remaining notes are on the crystal's structure and ground state.", "Pr is calculated as trivalent, with its 4f electrons held in the core, so their moment and levels are left out. Its PAW file is pslibrary's, regenerated with an added f projector that was set by agreement with VASP.", "Pr's filled 4f level can really lie above the anions' bands, and narrow the gap greatly.", "The gap in r²SCAN is usually too narrow, unless a real 4f level lies inside it."], "values": {"static_permittivity": 12.9, "electronic_permittivity": 3.19, "ionic_permittivity": 9.7, "refractive_index": 1.79, "principal_refractive_indices": [1.777, 1.777, 1.803], "birefringence": 0.026, "reflectance_below_the_gap": 0.08, "electronic_polarisability_Å3_per_formula_unit": 42.3, "static_permittivity_tensor": [[11.1, 0, 0], [0, 11.1, 0], [0, 0, 16.5]], "electronic_permittivity_tensor": [[3.16, 0, 0], [0, 3.16, 0], [0, 0, 3.25]], "born_charges_e": [{"site": "Na1", "mean": 1.12, "tensor": [[1.13, 0.03, 0], [-0.03, 1.13, 0], [0, 0, 1.1]]}, {"site": "Na2", "mean": 1.15, "tensor": [[1.22, 0.05, -0.01], [0.06, 1.18, 0.01], [-0.02, 0, 1.06]]}, {"site": "Pr", "mean": 3.86, "tensor": [[4.3, -0.2, -0.2], [-0.17, 3.48, -0.02], [-0.15, -0.1, 3.78]]}, {"site": "Ge", "mean": 2.97, "tensor": [[2.82, 0.43, 0.02], [0.38, 2.64, 0.16], [-0.1, -0.06, 3.46]]}, {"site": "O1", "mean": -2.1, "tensor": [[-2.41, -0.02, -0.64], [-0.02, -1.35, -0.45], [-0.55, -0.44, -2.54]]}, {"site": "O2", "mean": -2.03, "tensor": [[-2.2, -0.16, 0.38], [-0.09, -1.37, 0.4], [0.38, 0.46, -2.51]]}, {"site": "O3", "mean": -1.79, "tensor": [[-1.91, -0.14, 0], [-0.15, -2.1, -0.13], [0.03, -0.17, -1.36]]}, {"site": "O4", "mean": -1.97, "tensor": [[-1.9, 0.31, 0.42], [0.23, -2.09, 0.04], [0.44, -0.02, -1.94]]}, {"site": "F", "mean": -1.49, "tensor": [[-1.75, -0.06, 0], [0.06, -1.75, 0], [0, 0, -0.96]]}], "infrared_active_frequencies_cm-1": [47, 78, 101, 105, 109, 128, 132, 137, 140, 150, 152, 164, 169, 175, 180, 186, 187, 195, 206, 209, 238, 242, 244, 263, 264, 274, 319, 329, 330, 345, 358, 364, 389, 409, 469, 481, 689, 693, 733, 735, 746, 746, 795, 806], "permittivity_that_each_adds": [1.51, 0.24, 0.12, 0.07, 0.55, 0.13, 0.02, 1.33, 0.14, 0.06, 0.0, 0.03, 0.19, 0.43, 0.25, 0.08, 0.26, 1.19, 0.32, 0.01, 0.01, 0.27, 0.26, 0.0, 0.04, 0.24, 0.08, 0.0, 0.07, 0.03, 0.14, 0.86, 0.09, 0.13, 0.01, 0.02, 0.0, 0.16, 0.0, 0.02, 0.21, 0.04, 0.05, 0.0], "other_optical_frequencies_cm-1": [92, 108, 124, 137, 145, 162, 165, 172, 190, 212, 216, 282, 327, 350, 364, 398, 413, 678, 737, 756, 796], "highest_polar_longitudinal_frequency_cm-1": 835}, "structure": {"cell": {"a": 12.128, "c": 5.711}, "sites": [["Na", "2a", 0, 0, 0], ["Na", "8g", 0.0868, 0.3953, 0.4741], ["Pr", "8g", 0.116, 0.8177, 0.4743], ["Ge", "8g", 0.1018, 0.248, 0.9895], ["O", "8g", 0.0351, 0.2195, 0.7236], ["O", "8g", 0.0458, 0.1723, 0.2205], ["O", "8g", 0.1061, 0.3902, 0.0445], ["O", "8g", 0.2039, 0.7618, 0.0748], ["F", "2b", 0, 0, 0.5]], "relaxed_in": "r²SCAN", "starting_structure": "a calculated one from the Materials Project"}, "ground_state": {"method": "r²SCAN", "program": "our DFT code", "energy_above_hull_meV_per_atom": 3, "magnetic_order_without_4f_moments": "none"}, "notes_on_the_results": {"notes": ["Of the 9.70 that the ions add to the mean permittivity, 1.51 comes from the vibration at 47 cm⁻¹ (kinetic energy 53% Na, 17% O, 11% Pr and 11% Ge), 1.33 from that at 137 cm⁻¹ (68% Na and 18% O) and 1.19 from that at 195 cm⁻¹ (46% O, 28% Pr, 15% Ge and 10% Na). The polar vibrations' mean frequency, weighted by what each adds and taken over inverse squares, is 99 cm⁻¹.", "The lowest optical vibration's kinetic energy is 53% Na, 17% O, 11% Pr and 11% Ge, and the highest one's 94% O."]}, "run_times": {"this_property": ["Our DFT code, r²SCAN DFPT Γ-point phonons, permittivity and Born charges with their ground state (30 atoms, 24 k-points, 24-point k-mesh for the field's response in a reduced basis): 18 min on 16 vCPUs (AMD EPYC)."]}}